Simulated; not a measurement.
{"formula": "LaPd2Zn10", "space_group": "Fmmm", "property": "relaxed structure and formation energy", "method": {"name": "r²SCAN", "program": "dft", "known_error": "On alloys and other crystals with few anions or none in our tests, it missed measured formation enthalpies by 0.05 eV per atom and volumes by 1.5% on average. Its competing phases and elements may have used any of our builds. Put on one zero, their energies agreed within 0.13 meV per atom in nine of ten, but about one magnetic run in fifty ended in another state."}, "notes": ["A learned potential took the relaxation's first steps, and DFT finished it. No distortion of lower symmetry was looked for, except any that an order of spins or orbitals brings, so the crystal may be unstable against one.", "The hull is built from a list of measured and predicted phases of these elements, in the same method. Most of those were relaxed by a learned potential and then loosely by DFT, which in a few left the potential's cell as it was.", "In our tests the cohesive energies of 22 transition metals missed by 0.4 eV per atom on average, and a compound carries its elements' errors in proportion.", "The states at the Fermi level are averaged over about 0.1 eV.", "A label such as Zn1 counts that element's sites, in the structure's order.", "The formation energy is relative to double hcp La, fcc Pd (ferromagnetic in r²SCAN, unlike the real metal; the moments lower that metal by about 10 meV per Pd atom) and hcp Zn.", "Our list of phases has no other structure of this formula, so none was compared."], "structure": {"cell": {"a": 5.293, "b": 12.531, "c": 12.632}, "sites": [["La", "4a", 0, 0, 0], ["Pd", "8d", 0.25, 0, 0.25], ["Zn", "8e", 0.25, 0.25, 0], ["Zn", "16m", 0, 0.1129, 0.3868], ["Zn", "16m", 0, 0.1741, 0.1801]], "relaxed_in": "r²SCAN", "before_relaxation": {"source": "a calculated one from the Alexandria database", "space_group": "Fmmm", "cell": {"a": 5.45, "b": 12.47, "c": 12.803}, "sites": [["La", "4a", 0, 0, 0], ["Pd", "8d", 0.25, 0, 0.25], ["Zn", "8e", 0.25, 0.25, 0], ["Zn", "16m", 0, 0.1111, 0.3887], ["Zn", "16m", 0, 0.1738, 0.1789]]}}, "values": {"formation_energy_eV_per_atom": -0.314, "energy_above_hull_meV_per_atom": 88, "cohesive_energy_eV_per_atom": 2.38, "band_gap_eV": 0.0, "states_at_fermi_level_per_eV_per_atom": 0.46, "unenhanced_sommerfeld_coefficient_mJ_per_K2_per_mol_of_atoms": 1.09, "density_g_per_cm3": 7.97, "volume_Å3_per_atom": 16.11, "magnetic_order": "none", "dimensions_of_bonding": 3, "is_polar": false, "nearest_neighbours_Å": {"Zn–Zn": 2.59, "Pd–Zn": 2.6, "La–Zn": 3.15}, "neighbours": {"La": "16 Zn (4 at 3.15, 8 at 3.32 and 4 at 3.40 Å) and 4 Pd at 3.42 Å", "Pd": "8 Zn (4 at 2.60 and 4 at 2.70 Å), 2 Pd at 2.65 Å and 2 La at 3.42 Å [icosahedron]", "Zn1": "10 Zn (4 at 2.60, 2 at 2.65 and 4 at 2.80 Å) and 2 La at 3.40 Å [icosahedron]", "Zn2": "2 Pd at 2.60 Å, 8 Zn at 2.60 to 2.88 Å and 2 La at 3.32 Å [distorted icosahedron]", "Zn3": "11 Zn at 2.59 to 3.26 Å, 2 Pd at 2.70 Å and 1 La at 3.15 Å"}, "lowest_mixture_of_other_formulas": [{"formula": "LaPd2Zn9", "space_group": "I4_1/amd", "share_of_atoms": 0.808, "formation_energy_eV_per_atom": -0.424, "structure_is_from": "Alexandria"}, {"formula": "LaZn11", "space_group": "I4_1/amd", "share_of_atoms": 0.115, "formation_energy_eV_per_atom": -0.268, "structure_is_from": "the Materials Project"}, {"formula": "PdZn3", "space_group": "I4/mmm", "share_of_atoms": 0.077, "formation_energy_eV_per_atom": -0.376, "structure_is_from": "the Materials Project"}], "energy_above_that_mixture_meV_per_atom": 88}, "notes_on_the_results": {"notes": ["No lower state came from starting with parallel spins."]}, "run_times": {"relaxation_and_ground_state": ["The learned potential PET-MAD, first guess at the structure, which DFT may not use (13 atoms): 12 s on 4 vCPUs (AMD EPYC).", "r²SCAN single point, 4 runs (13 atoms): from 20 s (160 k-points, light settings) to 39 s (160 k-points, spin-polarised, light settings) on 4 vCPUs (Intel Xeon), summing to 1.8 min.", "r²SCAN single point (13 atoms, 500 k-points): 26 s on 16 vCPUs (Intel Xeon).", "r²SCAN relaxation, 2 runs (13 atoms): 8 s (180 k-points, 6 steps) and 11 s (500 k-points, 5 steps) on 16 vCPUs (AMD EPYC).", "r²SCAN single point with band energies (13 atoms, 256 k-points, bands at 224 k-points): 11 s on 16 vCPUs (AMD EPYC).", "Together these used 23 vCPU-minutes."]}}